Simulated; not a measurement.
{"property": "formation energy and charge levels of a defect in a 2D semiconductor or insulator", "host": "monolayer WSi₂N₄ (MoSi₂N₄ type (α₁))", "formula": "WSi2N4", "defect": "Cr on a site of W", "symbol": "Cr_W", "series": ["Atoms on a site of W, in monolayer WSi₂N₄, with what is put in changing", "Monolayers with Cr on the site of a cation, with the host changing"], "method": "Plane-wave PAW DFT in our DFT code, on a free-standing monolayer that repeats only in its plane, with no symmetry and no vibrations. r²SCAN+rVV10 made 69 rough relaxations in a cell of 112 sites at one k-point, from different sites, remade bonds, random moves and net spins, and from the lowest neutral shapes among 120 relaxations in a learned potential. The search had no starts from the learned potential PET-MAD. In 3,051 other cases its starts gave a neutral form over 0.1 eV (4% of a typical gap) below the other first starts' in 1.0%, and such a form of another defect in 2.4%. That test covered only neutral states. r²SCAN+rVV10 relaxed the lowest few at each charge in the main cell of 252 sites at Γ, and HSE06, which has no dispersion here, relaxed the lowest few of those, and each charge's shape at the next. r²SCAN+rVV10 also tried HSE06's lowest. rev-vdW-DF2 relaxed only r²SCAN+rVV10's lowest, or failing that HSE06's. Each of these three functionals has its own lattice, which is held. Forces were brought under 0.025 eV/Å. The charges from −2 to +2 were tried. The screened hybrid is a single point on HSE06's structure. It is r²SCAN with a share of exact exchange that follows the sheet's calculated screening, from 11% at short range to 100% at long range. Spin–orbit coupling is only in the values that name it, which are single points with any moment along the normal. Each listed charge's lowest state in the main cell was tested by our DFT code's search for lower electronic states. A charged cell is corrected to a lone defect by our own form of the dielectric-slab correction (after Komsa and others, Phys. Rev. X 4, 031044), with r²SCAN+rVV10's static polarisabilities and the far atoms' potentials.", "lab_check_and_known_error": "This kind missed its lab check for levels, sites and ionisation energies, and passed it for the type of doping. The levels were measured by tunnelling in Mo and W dichalcogenides on substrates, while these sheets are free, and are themselves uncertain by 0.1 to 0.35 eV. With spin–orbit shifts added, HSE06's one-electron levels missed 21 measured depths by 0.30 eV on average (14% of the gap, against a mark of 10%), mostly by being shallower, and ordered 87% of clearly different pairs rightly. Its charge transition levels missed 12 by 0.29 eV (15%), the screened hybrid's by 0.27 (14%), and both ordered only 55% rightly. HSE06 had the measured type of doping in 24 of 26 cases, and the site, shape or spin in 10 of 14, some of them measured on thicker crystals, and two hosts' ionisation energies missed by 3% on average. Before doubtful measurements were set aside those were 25 of 29, 10 of 15 and, for three hosts, 6%. No formation energy was checked against a measurement. In r²SCAN+rVV10, and mostly in Mo and W dichalcogenides, a cell about twice as large moved formation energies and levels by 0.02 eV on average (under 1% of the mean energy or gap), though a shallow carrier's can move by 0.2. In that functional VASP repeated 49 formation energies to 0.02 eV on average (0.7% of their mean size), and 99 levels to under 0.01 eV (0.3% of the gap). In 59 cases from across this kind, a search with three times the starts found an HSE06 state that was over 0.1 eV lower (4% of a typical gap) at 10 of 195 charges, by up to 0.85 eV, though at none in a Mo or W dichalcogenide.", "definitions": "A defect counts as named while its guests stay near their sites and no other atom leaves its own by most of a bond. Other defects of the same atoms, such as swaps, weren't searched in full. Charge transition levels are thermodynamic, between the lowest shapes and spins found at each charge, and include the weakly screened energy of charging a sheet in vacuum. Of the band gaps, only the screened hybrid's and G₀W₀'s have that energy too, so a level just beyond another method's edge (a negative depth) can be inside a free sheet's gap. The screened hybrid's depths can be a few tenths of an eV too large, as its gap is mostly wider than G₀W₀'s and lacks spin–orbit coupling. A substrate or a dielectric would narrow the gap, and make donors and acceptors shallower. A carrier spreads over the cell if its mean weight on the outer half of the atoms is over 60% of that on all. A charge that is only such a carrier isn't counted, and a method that doesn't hold a charge has no value for its levels. A defect that is positive at mid-gap acts as a donor, and one that is negative as an acceptor, while a neutral one may still be a deep trap. There two charges are given where a level lies within 0.1 eV, and a neutral defect's spread carrier counts as given up. The screening length is 2π times the in-plane polarisability. One-electron levels are Kohn–Sham eigenvalues above that method's valence band, aligned by the far atoms with no charge correction. They're among the ten bands on either side of the last filled one, less those that spread over the cell. Without spin or spin–orbit coupling each holds two electrons. HSE06's solid reservoirs have r²SCAN+rVV10's cells, which are scaled to its own minimum unless they hold layers, chains or molecules. In a limit that is rich in one of the host's elements, the monolayer sets the other's, and no further compound is considered. A method in which the monolayer is unstable against its elements has no such limits. Heights count from the bent sheet, and nearest atoms are in Å from the defect's middle, with z along the normal. Moments are Hirshfeld's. A small v is a vacancy.", "notes": ["The functionals differ over magnetic metals, and HSE06 suits them least, so formation energies from metallic Cr are less sure, though the levels don't rest on that. In HSE06, r²SCAN+rVV10 and rev-vdW-DF2 that metal has 3.2, 2.4 and 0.7 μB, and a cohesion of 2.8, 3.7 and 4.3 eV an atom.", "At the charge +2, r²SCAN+rVV10 didn't hold a further hole at the defect.", "At the charge +1, r²SCAN+rVV10 didn't hold a further hole at the defect."], "host_values": {"lattice_constants_Å": {"HSE06": [2.889], "r²SCAN+rVV10": [2.892], "rev-vdW-DF2": [2.907]}, "bonds_in_HSE06_Å": {"Si–N": [1.73, 1.74], "W–N": [2.08]}, "band_gap_eV": {"HSE06": 2.64, "screened hybrid": 3.26, "r²SCAN+rVV10": 2.24, "rev-vdW-DF2": 2.08, "r²SCAN+rVV10 with spin–orbit coupling": 2.23, "G₀W₀ from r²SCAN, on HSE06's structure": 3.07}, "valence_band_from_the_vacuum_eV": {"HSE06": -5.48, "screened hybrid": -5.79, "r²SCAN+rVV10": -5.22, "rev-vdW-DF2": -5.35, "r²SCAN+rVV10 with spin–orbit coupling": -5.22}, "static_screening_length_in_r²SCAN+rVV10_Å": 46.8, "formation_energy_eV_per_formula_unit": {"HSE06": -7.08, "r²SCAN+rVV10": -7.95, "rev-vdW-DF2": -7.24}}, "formation_energy_when_neutral_eV": {"from bcc Cr and bcc W": {"HSE06": 1.83, "r²SCAN+rVV10": 0.97, "rev-vdW-DF2": 0.73}}, "charge_with_the_Fermi_level_at_mid_gap": {"HSE06": "0", "screened hybrid": "0", "r²SCAN+rVV10": "0", "rev-vdW-DF2": "0"}, "charges_stable_within_the_gap": {"HSE06": [0, -1], "screened hybrid": [0, -1]}, "charge_transition_levels": [{"transition": "(0/-1)", "from_the_vacuum_eV": {"HSE06": -3.45, "screened hybrid": -3.35, "r²SCAN+rVV10": -3.17, "rev-vdW-DF2": -3.27, "r²SCAN+rVV10 with spin–orbit coupling": -3.17}, "above_the_valence_band_eV": {"HSE06": 2.03, "screened hybrid": 2.44, "r²SCAN+rVV10": 2.05, "rev-vdW-DF2": 2.07, "r²SCAN+rVV10 with spin–orbit coupling": 2.04}, "below_the_conduction_band_eV": {"HSE06": 0.61, "screened hybrid": 0.82, "r²SCAN+rVV10": 0.19, "rev-vdW-DF2": 0.01, "r²SCAN+rVV10 with spin–orbit coupling": 0.18}}, {"transition": "(-1/-2)", "from_the_vacuum_eV": {"HSE06": -2.55, "screened hybrid": -2.49, "r²SCAN+rVV10": -2.29, "rev-vdW-DF2": -2.22, "r²SCAN+rVV10 with spin–orbit coupling": -2.29}, "above_the_valence_band_eV": {"HSE06": 2.94, "screened hybrid": 3.3, "r²SCAN+rVV10": 2.93, "rev-vdW-DF2": 3.13, "r²SCAN+rVV10 with spin–orbit coupling": 2.93}, "below_the_conduction_band_eV": {"HSE06": -0.3, "screened hybrid": -0.04, "r²SCAN+rVV10": -0.69, "rev-vdW-DF2": -1.05, "r²SCAN+rVV10 with spin–orbit coupling": -0.7}}], "agreement_of_the_methods": "HSE06, r²SCAN+rVV10 and rev-vdW-DF2 agree on the sign of the formation energy from the elements, and span 1.10 eV, or 60% of the largest. HSE06, screened hybrid, r²SCAN+rVV10 and rev-vdW-DF2 agree on its charge at mid-gap. From the vacuum, the 4 functionals' (0/-1) levels span 0.28 eV, or 11% of HSE06's gap. From the vacuum, the 4 functionals' (-1/-2) levels span 0.33 eV, or 13% of HSE06's gap.", "states": [{"charge": 0, "method": "HSE06", "net_spin_μB": 0, "structure": "One Cr lies on a site of W, with 6 N at 2.04 Å and 6 W at 2.87 Å.", "Bader_charges_e": ["Cr +1.43"], "one_electron_levels_in_the_gap_eV": {"HSE06": ["2.23: empty, 50% on W, 26% on N, 20% on Cr"], "r²SCAN+rVV10 with spin–orbit coupling": ["1.83 (×2): empty", "2.04 (×2): empty", "2.08 (×2): empty"]}, "nearest_atoms": ["Cr 0.00 0.00 0.00", "N 0.00 1.64 1.21", "N -1.42 -0.82 -1.21", "N 0.00 1.64 -1.21", "N 1.42 -0.82 1.21", "N 1.42 -0.82 -1.21", "N -1.42 -0.82 1.21", "W -1.43 2.49 0.00", "W 1.44 -2.48 0.00", "W 2.87 -0.01 0.00", "W 1.42 2.49 0.00", "W -1.44 -2.48 0.00", "W -2.87 -0.01 0.00"]}, {"charge": -1, "method": "HSE06", "net_spin_μB": 1, "structure": "One Cr lies 0.09 Å sideways from a site of W, with 6 N at 2.02 (×2) and 2.06 (×4) Å and 6 W at 2.81 (×2), 2.86 (×2) and 2.96 (×2) Å.", "largest_moments_μB": ["Cr 1.34", "W -0.10", "W -0.10", "W -0.09", "W -0.09", "W 0.06", "W 0.06"], "Bader_charges_e": ["Cr +1.52"], "one_electron_levels_in_the_gap_eV": {"HSE06": ["1.22: up, filled, 45% on W, 33% on N, 18% on Cr", "2.31: up, empty, 50% on W, 29% on N, 17% on Cr", "0.31: down, filled, 47% on W, 33% on N, 14% on Cr, 6% on Si"], "r²SCAN+rVV10 with spin–orbit coupling": ["0.29: filled", "1.57: filled", "2.01: empty"]}, "charge_correction_eV": 1.11, "nearest_atoms": ["Cr 0.00 0.00 0.00", "N 0.00 1.60 -1.23", "N 0.00 1.60 1.23", "N 1.40 -0.90 1.21", "N 1.40 -0.90 -1.21", "N -1.40 -0.90 1.21", "N -1.40 -0.90 -1.21", "W -1.43 2.42 0.00", "W 1.43 2.42 0.00", "W 2.86 -0.10 0.00", "W -2.86 -0.10 0.00", "W 1.42 -2.60 0.00", "W -1.42 -2.60 0.00"], "next_states_found": [{"higher_by_eV": {"HSE06": 0.08}, "net_spin_μB": 1, "structure": "One Cr lies 0.08 Å along the normal from a site of W, with 6 N at 2.01 (×3), 2.03 and 2.19 (×2) Å and 6 W at 2.85 (×2), 2.88 (×2) and 2.91 (×2) Å."}]}, {"charge": -2, "method": "HSE06", "net_spin_μB": 2, "structure": "One Cr lies 0.12 Å along the normal and 0.16 Å sideways from a site of W, with 6 N at 1.95, 2.01, 2.04 (×2) and 2.26 (×2) Å and 6 W at 2.77 (×2), 2.87 (×2) and 3.03 (×2) Å.", "largest_moments_μB": ["Cr 2.08", "W -0.06", "W -0.06", "W -0.06", "W -0.06", "N 0.06", "N 0.06"], "Bader_charges_e": ["Cr +1.52"], "one_electron_levels_in_the_gap_eV": {"HSE06": ["0.91: up, filled, 42% on N, 35% on Cr, 19% on W", "1.44: up, filled, 45% on W, 35% on N, 16% on Cr", "0.09 (×2): down, filled, 54% on W, 36% on N, 7% on Cr", "0.83: down, filled, 47% on W, 35% on N, 12% on Cr, 6% on Si"], "r²SCAN+rVV10 with spin–orbit coupling": ["0.20: filled", "0.78: filled", "1.54: filled", "1.68: filled"]}, "charge_correction_eV": 4.48, "nearest_atoms": ["Cr 0.00 0.00 0.12", "N -1.36 -0.79 1.27", "N -1.32 -0.76 -1.20", "N 0.14 1.71 1.22", "N 1.55 -0.74 1.22", "N 0.15 1.79 -1.25", "N 1.62 -0.76 -1.25", "W -1.32 -2.43 0.01", "W -2.76 0.07 0.01", "W 1.58 -2.39 -0.01", "W -1.28 2.56 -0.01", "W 3.02 0.10 -0.02", "W 1.60 2.57 -0.02"], "next_states_found": [{"higher_by_eV": {"HSE06": 0.06}, "net_spin_μB": 2, "structure": "One Cr lies 0.08 Å sideways from a site of W, with 6 N at 2.03 (×4) and 2.07 (×2) Å and 6 W at 2.81 (×2), 2.90 (×2) and 2.95 (×2) Å."}]}], "run_times": ["r²SCAN+rVV10 single point in our DFT code (112 atoms): 21 s on 4 vCPUs (AMD EPYC).", "r²SCAN+rVV10 rough relaxations of the search, up to eight in turn, in our DFT code, 17 runs (112 atoms): 111 to 2,371 s each on 4 vCPUs (AMD EPYC 9755).", "relaxations with a learned potential, and not DFT (112 atoms): 4 s on one shared H100.", "r²SCAN+rVV10 single point in our DFT code, 5 runs (252 atoms): 49 to 279 s each on 16 vCPUs (AMD EPYC, AMD EPYC 9755).", "r²SCAN+rVV10 relaxation in our DFT code, 8 runs (252 atoms): 139 to 915 s each on 16 vCPUs (AMD EPYC 9755).", "HSE06 single point in our DFT code (252 atoms): 15 s on one H200.", "HSE06 relaxation in our DFT code, 8 runs (252 atoms): 18 to 65 s each on one H100.", "HSE06 search for a lower electronic state in our DFT code, 3 runs (252 atoms): 82 to 119 s each on one H100.", "r²SCAN+rVV10 search for a lower electronic state in our DFT code, 3 runs (252 atoms): 816 to 1,086 s each on 16 vCPUs (AMD EPYC 9755).", "screened hybrid single point in our DFT code (252 atoms): 31 s on one H200.", "screened hybrid single point with a search for a lower electronic state in our DFT code, 3 runs (252 atoms): 56 to 170 s each on one H100.", "rev-vdW-DF2 single point in our DFT code (252 atoms): 57 s on 16 vCPUs (AMD EPYC).", "rev-vdW-DF2 relaxation with a search for a lower electronic state in our DFT code, 3 runs (252 atoms): 213 to 926 s each on 16 vCPUs (AMD EPYC 9755).", "r²SCAN+rVV10 spin–orbit single point in our DFT code (252 atoms): 18 s on one H200.", "r²SCAN+rVV10 spin–orbit single point with a search for a lower electronic state in our DFT code, 3 runs (252 atoms): 35 to 60 s each on one H100."]}